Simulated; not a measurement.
{"property": "binding energies and charge levels of a defect pair", "host": "monoclinic HfO₂", "formula": "HfO2", "space_group": "P2_1/c", "defect": "N on a site of O next to an interstitial H", "symbol": "N_O–H_i", "method": "The defects' values and the gaps are calculated by DFT, and not measured. The main ones are the hybrid HSE06's, with PBE0's and r²SCAN's beside them where those were obtained. The program is the DFT code, a plane-wave PAW code, at 420 eV, with one mean-value k-point in each supercell. In every functional the cell is held at r²SCAN's lattice, and the host's sites and the distances between them are r²SCAN's. At each charge r²SCAN relaxed many starts in the small cell (sites, bonds made or broken, spins and random moves), and the best of those in the main cell. HSE06 then relaxed the best few at the charges that might be stable, with further starts where a carrier might settle on one atom. PBE0, whose gap is wider, relaxed HSE06's lowest states again. Charged cells have Kumagai and Oba's correction (Phys. Rev. B 89, 195205), by our own code, with the static permittivity. Band edges are the perfect crystal's in the same functional, a hybrid's from a coarse mesh plus r²SCAN's change to a fine one, and they aren't shifted to the measured gap. As a check of the size, r²SCAN's lowest structures were relaxed again in the large cell. There is no spin–orbit coupling, dispersion term or vibrational energy. Each run's spin is collinear and fixed. Open shells with no net spin were tried only on dangling bonds in a covalent crystal, or where some moments had turned over by themselves. Holes on separate anions were mostly tried only with parallel spins, so their net spin is undecided.", "known_error": "Against 60 measured levels of pairs, most of them in Si and none a deep one in an oxide, this method's HSE06 missed by 0.09 eV on average and by at most 0.42, so close levels or spins may be in the wrong order, and 14 of the 60 came out metastable or at or beyond a band's edge. Against 18 measured binding energies HSE06 missed by 0.21 eV on average and by at most 0.74, nearly always binding too strongly. Other functionals' values weren't checked against measurements. Levels in wide-gap oxides and nitrides are probably less sure, since they move with the share of exact exchange. The large cell moved about 95% of r²SCAN's levels and bindings by 0.09 eV or less, though it tends to move a layered host's further. Searching 61 defects again, with three times the random moves, found a lower state in HSE06 for 5 of them, by 0.2 to 0.5 eV, and at 7 of 183 stable charges.", "definitions": "The two parts are nearest neighbours of their kinds of site, and an interstitial lies beside its partner or on an atom beside it. A binding energy is the separate parts' energy less the pair's, so it's positive where they attract. At a fixed charge the parts share it in the cheapest way that their counted states allow, which may leave a hole (h⁺) or an electron (e⁻) to the crystal. At a given Fermi level each has its own stable charge, and electrons come and go at that level. A neutral defect is the lowest of its neutral state and its charged ones with their carriers given to the crystal, at the band's edge or self-trapped. Each charge has the lowest sites, shape and spin that were found for it, so a level may join states on unlike sites. Levels are thermodynamic. Stable charges, structures and unlabelled values are HSE06's. A level at or just beyond an edge is of a localised state, and may lie inside the real gap, above all where HSE06's is too narrow. Another functional's values are for the same charges, from its own valence band, and may lie outside its own gap. They're left out where no such state was obtained in it, or its lowest isn't counted. A state isn't counted if a carrier has over 30% of its weight spread on the far half of the atoms, so shallow, hydrogen-like levels are missing, and such a donor or acceptor shows as charged across the gap. Nor is one in which the host breaks down at an extreme charge, by joining its anions with more holes than the parts bring or by further atoms leaving their sites, though most that have a milder charge's shape do count, as do most pairs with v_O at +2. Such states weren't searched in full. A state's energy is its cell's less the perfect cell's, with its electrons exchanged at the valence band's top and no reservoir for its atoms. Its nearest atoms are in Å from its middle. An atom's moment is the spin in its share of the cell, which can be a neighbour's dangling bond's. A small v is a vacancy.", "notes_with_values_in_HSE06_unless_they_name_another_method": ["Some of these results are doubtful; see the notes after them."], "band_gap_eV": {"HSE06": 5.69, "PBE0": 6.45, "r2SCAN": 4.59}, "binding_energies": {"at_fixed_charge": [{"reaction": "N_O(+5) + H_i(+1) → N_O–H_i(+6)", "binding_eV": {"HSE06": -0.85, "PBE0": -0.85, "r2SCAN": -0.8, "r2SCAN_in_the_large_cell": -0.88}}, {"reaction": "N_O(+4) + H_i(+1) → N_O–H_i(+5)", "binding_eV": {"HSE06": -0.64, "PBE0": -0.64, "r2SCAN": -0.55, "r2SCAN_in_the_large_cell": -0.63}}, {"reaction": "N_O(+1) + H_i(+1) → N_O–H_i(+2)", "binding_eV": {"HSE06": 0.76, "PBE0": 0.77, "r2SCAN": 0.77, "r2SCAN_in_the_large_cell": 0.77}}, {"reaction": "N_O(-1) + H_i(+1) → N_O–H_i(0)", "binding_eV": {"HSE06": 0.93, "PBE0": 0.94, "r2SCAN": 0.94, "r2SCAN_in_the_large_cell": 0.95}}, {"reaction": "N_O(-1) + H_i(-1) → N_O–H_i(-2)", "binding_eV": {"HSE06": -0.11, "PBE0": -0.11, "r2SCAN": -0.11, "r2SCAN_in_the_large_cell": -0.13}}], "by_fermi_level_in_HSE06": [{"fermi_level": "the host's own trapped hole's", "reaction": "N_O(+6) + H_i(+1) + e⁻ → N_O–H_i(+6)", "binding_eV": {"HSE06": -0.96}}, {"fermi_level": "mid-gap", "reaction": "N_O(-1) + H_i(+1) → N_O–H_i(0)", "binding_eV": {"HSE06": 0.93}}, {"fermi_level": "the conduction band's bottom", "reaction": "N_O(-1) + H_i(-1) → N_O–H_i(-2)", "binding_eV": {"HSE06": -0.11}}], "between_neutral_defects_in_HSE06": {"binding_eV": {"HSE06": 4.79}, "with_their_carriers_in_the_crystal": []}}, "stable_charges_in_HSE06": [6, 5, 2, 0, -2], "charge_transition_levels": [{"transition": "(+6/+5)", "above_valence_band_eV": {"HSE06": 0.33, "PBE0": 0.69, "r2SCAN": -0.4, "r2SCAN_in_the_large_cell": -0.4}, "below_conduction_band_in_HSE06_eV": 5.36}, {"transition": "(+5/+2)", "above_valence_band_eV": {"HSE06": 0.98, "PBE0": 1.36, "r2SCAN": 0.21, "r2SCAN_in_the_large_cell": 0.18}, "below_conduction_band_in_HSE06_eV": 4.71}, {"transition": "(+2/0)", "above_valence_band_eV": {"HSE06": 1.58, "PBE0": 1.96, "r2SCAN": 0.76, "r2SCAN_in_the_large_cell": 0.77}, "below_conduction_band_in_HSE06_eV": 4.11}, {"transition": "(0/-2)", "above_valence_band_eV": {"HSE06": 4.58, "PBE0": 4.97, "r2SCAN": 3.77, "r2SCAN_in_the_large_cell": 3.78}, "below_conduction_band_in_HSE06_eV": 1.11}], "levels_of_metastable_charges_between": [{"transition": "(+5/+4)", "above_valence_band_eV": {"HSE06": 1.09, "r2SCAN": 0.37}, "below_conduction_band_in_HSE06_eV": 4.6}, {"transition": "(+4/+3)", "above_valence_band_eV": {"HSE06": 1.02, "r2SCAN": 0.17}, "below_conduction_band_in_HSE06_eV": 4.67}, {"transition": "(+3/+2)", "above_valence_band_eV": {"HSE06": 0.82, "r2SCAN": 0.1}, "below_conduction_band_in_HSE06_eV": 4.87}, {"transition": "(+2/+1)", "above_valence_band_eV": {"HSE06": 2.01, "r2SCAN": 0.99}, "below_conduction_band_in_HSE06_eV": 3.68}, {"transition": "(+1/0)", "above_valence_band_eV": {"HSE06": 1.15, "r2SCAN": 0.54}, "below_conduction_band_in_HSE06_eV": 4.53}, {"transition": "(-1/-2)", "above_valence_band_eV": {"HSE06": 3.39, "r2SCAN": 2.64}, "below_conduction_band_in_HSE06_eV": 2.29}], "parts_alone": {"N_O": {"stable_charges_in_HSE06": [6, 5, 4, 2, -1], "charge_transition_levels": [{"transition": "(+6/+5)", "above_valence_band_eV": {"HSE06": 0.22, "PBE0": 0.6, "r2SCAN": -0.72, "r2SCAN_in_the_large_cell": -0.7}, "below_conduction_band_in_HSE06_eV": 5.47}, {"transition": "(+5/+4)", "above_valence_band_eV": {"HSE06": 0.53, "PBE0": 0.91, "r2SCAN": -0.15, "r2SCAN_in_the_large_cell": -0.15}, "below_conduction_band_in_HSE06_eV": 5.15}, {"transition": "(+4/+2)", "above_valence_band_eV": {"HSE06": 1.26, "PBE0": 1.64, "r2SCAN": 0.43, "r2SCAN_in_the_large_cell": 0.42}, "below_conduction_band_in_HSE06_eV": 4.43}, {"transition": "(+2/-1)", "above_valence_band_eV": {"HSE06": 1.71, "PBE0": 2.1, "r2SCAN": 0.93, "r2SCAN_in_the_large_cell": 0.94}, "below_conduction_band_in_HSE06_eV": 3.97}], "levels_of_metastable_charges_between": [{"transition": "(+4/+3)", "above_valence_band_eV": {"HSE06": 1.31, "PBE0": 1.7, "r2SCAN": 0.51, "r2SCAN_in_the_large_cell": 0.51}, "below_conduction_band_in_HSE06_eV": 4.37}, {"transition": "(+3/+2)", "above_valence_band_eV": {"HSE06": 1.21, "PBE0": 1.58, "r2SCAN": 0.35, "r2SCAN_in_the_large_cell": 0.33}, "below_conduction_band_in_HSE06_eV": 4.48}, {"transition": "(+2/+1)", "above_valence_band_eV": {"HSE06": 1.81, "PBE0": 2.2, "r2SCAN": 1.09, "r2SCAN_in_the_large_cell": 1.09}, "below_conduction_band_in_HSE06_eV": 3.87}, {"transition": "(+1/0)", "above_valence_band_eV": {"HSE06": 1.75, "PBE0": 2.12, "r2SCAN": 0.8, "r2SCAN_in_the_large_cell": 0.82}, "below_conduction_band_in_HSE06_eV": 3.94}, {"transition": "(0/-1)", "above_valence_band_eV": {"HSE06": 1.58, "PBE0": 1.98, "r2SCAN": 0.89, "r2SCAN_in_the_large_cell": 0.9}, "below_conduction_band_in_HSE06_eV": 4.11}]}, "H_i": {"stable_charges_in_HSE06": [1, -1], "charge_transition_levels": [{"transition": "(+1/-1)", "above_valence_band_eV": {"HSE06": 4.05, "PBE0": 4.44, "r2SCAN": 3.25, "r2SCAN_in_the_large_cell": 3.24}, "below_conduction_band_in_HSE06_eV": 1.63}], "levels_of_metastable_charges_between": [{"transition": "(+1/0)", "above_valence_band_eV": {"HSE06": 5.44, "r2SCAN": 4.51}, "below_conduction_band_in_HSE06_eV": 0.25}, {"transition": "(0/-1)", "above_valence_band_eV": {"HSE06": 2.67, "r2SCAN": 1.98}, "below_conduction_band_in_HSE06_eV": 3.02}]}}, "states": [{"method": "HSE06", "charge": 6, "stable_for_fermi_levels_eV": [0.0, 0.33], "net_spin_μB": 0, "structure": "One O lies between the sites, with 1 N at 1.24 Å, 4 O at 2.14 to 2.66 Å and 2 Hf at 2.34 to 2.41 Å. One H lies between the sites, with 1 O at 0.97 Å. One N lies between the sites, with 2 O at 1.22 to 1.24 Å and 1 Hf at 2.21 Å. A 3-fold site of O is empty, 1.93 Å from the O, 3.05 Å from the H and 1.44 Å from the N. A 3-fold site of O is empty, 1.08 Å from the O, 5.75 Å from the H and 2.31 Å from the N. The two empty sites are 2.79 Å apart. Of the host's other atoms, these have drawn apart: Hf–O from 2.05 to 2.71 Å.", "energy_eV": {"HSE06": 162.13}, "of_which_Kumagai_Oba_correction_eV": 3.203, "nearest_atoms": ["O 0.10 0.59 -1.22", "H 0.23 -1.37 3.20", "N -0.14 0.89 -0.04", "O -0.13 -2.06 3.78", "O 0.61 1.62 0.59", "O -0.72 0.29 2.63", "Hf -1.97 1.03 1.20", "O -1.94 -0.09 -3.12", "Hf 2.08 1.55 -2.00", "Hf -0.67 1.11 -4.32", "Hf 1.65 -1.68 0.63", "Hf -1.21 -1.39 -1.59", "O 0.63 -2.01 -1.19", "Hf -2.10 -1.13 3.69", "O -2.54 -0.14 -0.47", "O 1.09 2.00 -3.79", "O 1.63 -0.03 4.64", "O 2.00 -0.16 2.03", "O 0.25 -2.96 1.32", "O -2.15 2.44 -0.35", "O 2.52 0.00 -0.58", "Hf 1.06 -3.83 3.19", "O 0.82 3.09 -1.41", "Hf 0.57 -1.52 5.88", "O 0.52 -0.46 -4.82", "O 2.06 -2.70 4.82"], "next_state_found": {"method": "HSE06", "higher_by_eV": {"HSE06": 0.24}, "net_spin_μB": 0, "structure": "One O lies between the sites, with 1 N at 1.24 Å, 4 O at 2.11 to 2.74 Å and 3 Hf at 2.31 to 2.83 Å. One H lies between the sites, with 1 O at 0.97 Å. One N lies between the sites, with 2 O at 1.24 to 1.26 Å and 4 Hf at 2.52 to 2.88 Å. A 3-fold site of O is empty, 2.03 Å from the O, 3.08 Å from the H and 1.15 Å from the N. A 3-fold site of O is empty, 1.00 Å from the O, 3.97 Å from the H and 2.23 Å from the N. The two empty sites are 2.83 Å apart. Of the host's other atoms, these have drawn apart: Hf–O from 2.14 to 3.13 Å."}}, {"method": "HSE06", "charge": 5, "stable_for_fermi_levels_eV": [0.33, 0.98], "net_spin_μB": 1, "structure": "One O lies between the sites, with 1 N at 1.32 Å, 6 O at 2.24 to 2.84 Å and 2 Hf at 2.29 to 2.30 Å. One H lies between the sites, with 1 O at 0.97 Å. One N lies between the sites, with 2 O at 1.32 to 1.35 Å and 3 Hf at 2.33 to 2.76 Å. A 3-fold site of O is empty, 1.92 Å from the O, 3.09 Å from the H and 1.04 Å from the N. A 3-fold site of O is empty, 1.05 Å from the O, 5.80 Å from the H and 2.35 Å from the N. The two empty sites are 2.79 Å apart. Its largest moments, in μB, are 0.53 on N, 0.20 on O and 0.16 on O.", "energy_eV": {"HSE06": 162.456}, "of_which_Kumagai_Oba_correction_eV": 2.189, "nearest_atoms": ["O 0.02 0.65 -1.27", "H 0.16 -1.27 3.22", "N 0.12 0.51 0.05", "O -0.20 -1.98 3.78", "O 0.30 1.66 0.71", "O -0.77 0.37 2.73", "Hf 1.53 -1.52 0.59", "Hf 1.97 1.64 -2.00", "Hf -1.23 -1.24 -1.61", "O -2.01 0.03 -3.16", "Hf -1.85 1.17 1.12", "Hf -0.73 1.22 -4.34", "Hf -2.15 -1.01 3.67", "O -2.57 0.01 -0.50", "O 1.58 0.08 4.62", "O 1.02 2.11 -3.82", "O 0.59 -1.98 -1.25", "O 0.17 -2.84 1.30", "O 1.99 -0.05 2.02", "O 2.51 0.11 -0.61", "Hf 1.01 -3.71 3.16", "O 0.76 3.21 -1.42", "Hf 0.52 -1.42 5.86", "O 0.46 -0.36 -4.84", "O 2.01 -2.59 4.80", "O -1.21 -0.34 5.45"], "next_state_found": {"method": "HSE06", "higher_by_eV": {"HSE06": 0.43}, "net_spin_μB": 1, "structure": "One O lies between the sites, with 1 N at 1.34 Å, 1 H at 1.69 Å, 6 O at 2.22 to 2.85 Å and 2 Hf at 2.30 to 2.37 Å. One N lies between the sites, with 2 O at 1.34 Å and 3 Hf at 2.39 to 2.78 Å. One H lies between the sites, with 1 O at 0.97 Å. A 3-fold site of O is empty, 1.91 Å from the O, 1.04 Å from the N and 3.14 Å from the H. A 3-fold site of O is empty, 1.07 Å from the O, 2.37 Å from the N and 2.16 Å from the H. The two empty sites are 2.79 Å apart. Its largest moments, in μB, are 0.55 on N, 0.17 on O and 0.16 on O."}}, {"method": "HSE06", "charge": 4, "stable_for_fermi_levels_eV": null, "net_spin_μB": 0, "structure": "One O lies between the sites, with 1 N at 1.43 Å, 2 Hf at 2.20 to 2.24 Å and 5 O at 2.36 to 2.80 Å. One H lies between the sites, with 1 O at 0.97 Å. One N lies 0.90 Å from a 3-fold site of O, with 2 O at 1.43 to 1.46 Å and 3 Hf at 2.20 to 2.69 Å. A 3-fold site of O is empty, 1.05 Å from the O, 5.82 Å from the H and 2.45 Å from the N.", "energy_eV": {"HSE06": 163.547}, "of_which_Kumagai_Oba_correction_eV": 1.442}, {"method": "HSE06", "charge": 3, "stable_for_fermi_levels_eV": null, "net_spin_μB": 1, "structure": "One H lies between the sites, with 1 O at 0.97 Å. One N lies 0.91 Å from a 3-fold site of O, with 1 O at 1.38 Å and 2 Hf at 2.14 to 2.24 Å. Those two atoms are 3.39 Å apart. Its largest moments, in μB, are 0.77 on N and 0.12 on O.", "energy_eV": {"HSE06": 164.564}, "of_which_Kumagai_Oba_correction_eV": 0.843}, {"method": "HSE06", "charge": 2, "stable_for_fermi_levels_eV": [0.98, 1.58], "net_spin_μB": 0, "structure": "One H lies between the sites, with 1 N at 1.02 Å and 3 O at 1.97 to 2.19 Å. One N lies 0.96 Å from a 3-fold site of O, with 1 H at 1.02 Å, 1 O at 1.46 Å and 2 Hf at 2.16 to 2.27 Å. Those two atoms are 1.02 Å apart.", "energy_eV": {"HSE06": 165.384}, "of_which_Kumagai_Oba_correction_eV": 0.394, "nearest_atoms": ["H -0.28 0.42 0.04", "N 0.28 -0.42 -0.04", "O 0.17 -1.03 1.28", "O 0.96 2.14 -0.02", "Hf -0.94 -2.20 -0.30", "O -1.90 1.62 0.91", "Hf 2.22 0.60 -0.64", "O -1.42 1.65 -1.68", "O -2.35 -0.93 0.75", "Hf -1.32 0.20 2.39", "O 2.81 -0.91 0.70", "O 0.89 -3.08 -0.02", "O 0.42 1.27 2.63", "O -1.78 -1.00 -1.90", "Hf -0.80 3.19 -0.29", "Hf -3.03 0.57 -0.70"], "next_state_found": {"method": "HSE06", "higher_by_eV": {"HSE06": 0.34}, "net_spin_μB": 0, "structure": "One H lies between the sites, with 1 N at 1.02 Å and 2 O at 1.79 to 1.99 Å. One N lies 0.77 Å from a 3-fold site of O, with 1 H at 1.02 Å, 1 O at 1.46 Å and 3 Hf at 2.30 to 2.35 Å. Those two atoms are 1.02 Å apart. Of the host's other atoms, these have drawn apart: Hf–O from 2.14 to 2.98 Å."}}, {"method": "HSE06", "charge": 1, "stable_for_fermi_levels_eV": null, "net_spin_μB": 1, "structure": "One H lies between the sites, with 1 N at 1.02 Å, 3 O at 2.08 to 2.38 Å and 1 Hf at 2.47 Å. One N lies 0.38 Å from a 3-fold site of O, with 1 H at 1.02 Å, 3 Hf at 2.17 to 2.50 Å and 4 O at 2.50 to 2.70 Å. Those two atoms are 1.02 Å apart. Its largest moments, in μB, are 0.71 on N and 0.10 on O.", "energy_eV": {"HSE06": 167.39}, "of_which_Kumagai_Oba_correction_eV": 0.101}, {"method": "HSE06", "charge": 0, "stable_for_fermi_levels_eV": [1.58, 4.58], "net_spin_μB": 0, "structure": "One N lies on a 3-fold site of O, with 1 H at 1.02 Å, 3 Hf at 2.11 to 2.19 Å and 2 O at 2.57 to 2.62 Å. One H lies between the sites, with 1 N at 1.02 Å, 3 O at 2.13 to 2.47 Å and 2 Hf at 2.37 to 2.48 Å. Those two atoms are 1.02 Å apart.", "energy_eV": {"HSE06": 168.544}, "of_which_Kumagai_Oba_correction_eV": 0, "nearest_atoms": ["N 0.23 0.36 -0.28", "H -0.23 -0.36 0.28", "Hf -0.91 2.03 0.34", "Hf 2.09 -0.63 -0.12", "O 0.88 -2.16 0.58", "Hf -0.43 -0.19 -2.29", "O -1.54 -1.74 -1.09", "O -1.94 -1.63 1.51", "O -2.04 0.95 -1.32", "O 1.31 -1.26 -2.04", "O -0.18 1.39 2.27", "O -2.46 0.87 1.30", "Hf -1.32 -0.16 2.95", "O 0.84 3.06 0.60", "O 0.72 1.34 -2.97", "Hf -3.10 -0.60 -0.12", "Hf -0.87 -3.22 0.32", "O 2.69 0.86 1.30"], "next_state_found": {"method": "HSE06", "higher_by_eV": {"HSE06": 0.08}, "net_spin_μB": 0, "structure": "One N lies on a 3-fold site of O, with 1 H at 1.02 Å, 3 Hf at 2.10 to 2.18 Å and 2 O at 2.60 to 2.62 Å. One H lies between the sites, with 1 N at 1.02 Å, 3 O at 2.19 to 2.40 Å and 2 Hf at 2.31 to 2.34 Å. Those two atoms are 1.02 Å apart."}}, {"method": "HSE06", "charge": -1, "stable_for_fermi_levels_eV": null, "net_spin_μB": 1, "structure": "One N lies on a 3-fold site of O, with 1 H at 1.02 Å, 3 Hf at 2.10 to 2.18 Å and 3 O at 2.59 to 2.71 Å. One H lies between the sites, with 1 N at 1.02 Å, 2 O at 2.06 to 2.37 Å and 1 Hf at 2.39 Å. Those two atoms are 1.02 Å apart. Its largest moments, in μB, are 0.25 on Hf.", "energy_eV": {"HSE06": 174.3}, "of_which_Kumagai_Oba_correction_eV": 0.058}, {"method": "HSE06", "charge": -2, "stable_for_fermi_levels_eV": [4.58, 5.69], "net_spin_μB": 0, "structure": "One H lies between the sites, with 2 Hf at 1.98 to 1.99 Å and 4 O at 2.15 to 2.25 Å. One N lies on a 4-fold site of O, with 4 Hf at 2.11 to 2.18 Å and 4 O at 2.57 to 2.74 Å. Those two atoms are 3.61 Å apart.", "energy_eV": {"HSE06": 177.694}, "of_which_Kumagai_Oba_correction_eV": 0.297, "nearest_atoms": ["H 1.73 -0.47 0.21", "N -1.73 0.47 -0.21", "Hf 2.23 -0.56 -1.71", "Hf 1.77 1.45 0.71", "Hf -1.11 -0.95 1.22", "Hf -3.27 1.56 0.78", "O 0.43 0.29 1.73", "O 3.60 0.54 -0.23", "O 2.98 -2.13 -0.43", "Hf -2.83 -0.55 -1.78", "Hf -0.69 1.99 -1.37", "O 1.16 1.13 -1.27", "Hf 3.99 -0.99 1.19", "O -4.11 0.91 -1.09", "O 0.09 -2.48 0.51", "O -2.24 -2.11 -0.42", "O 2.44 -2.11 2.20", "O -1.29 0.55 -2.85", "O 2.92 0.51 2.41", "O -2.22 0.54 2.49", "O -2.24 3.18 -0.40", "O 0.52 -1.63 -2.07", "O 0.12 2.70 0.48"], "next_state_found": {"method": "HSE06", "higher_by_eV": {"HSE06": 0.03}, "net_spin_μB": 0, "structure": "One N lies on a 4-fold site of O, with 4 Hf at 2.10 to 2.18 Å, 1 H at 2.61 Å and 3 O at 2.62 to 2.71 Å. One H lies between the sites, with 3 Hf at 2.00 to 2.37 Å and 4 O at 2.14 to 2.27 Å. Those two atoms are 2.61 Å apart."}}], "search": {"charges_tried": [-4, -3, -2, -1, 0, 1, 2, 3, 4, 5, 6, 7, 8], "r2SCAN_relaxations_in_the_small_cell": 884, "r2SCAN_relaxations_in_the_main_cell": 95, "HSE06_relaxations": 56}, "host_crystal": {"lattice": "relaxed in r²SCAN", "primitive_cell_Å": ["5.1140 0.0000 -0.0063", "0.0000 5.1815 0.0000", "-0.8642 0.0000 5.2243"], "atoms_Å": ["Hf 0.8923 0.2168 1.5230", "Hf 3.3574 4.9648 3.6950", "Hf 3.7896 2.8075 1.0828", "Hf 0.4602 2.3740 4.1351", "O -0.1845 3.8465 2.7241", "O 4.4343 1.3350 2.4938", "O 4.0022 1.2557 5.1060", "O 0.2476 3.9258 0.1120", "O 1.6318 0.8613 3.4243", "O 2.6180 4.3202 1.7937", "O 2.1859 3.4521 4.4058", "O 2.0639 1.7294 0.8121"], "static_permittivity_in_r2SCAN_xx_yy_zz": [19.8, 18.3, 15.0], "supercells": {"small": {"atoms": 96, "nearest_image_Å": 10.6}, "main": {"atoms": 144, "nearest_image_Å": 12.4, "matrix": [[-1, 2, -1], [1, 2, 1], [2, -1, -1]], "k_point": [0.23, -0.23, -0.208]}, "large": {"atoms": 288, "nearest_image_Å": 15.9}}}, "notes_on_the_results": {"notes_with_values_in_HSE06_unless_they_name_another_method": ["N_O–H_i(+6) has more of the host's atoms off their sites than at 0, so its further carriers may be held by the rearranged host as much as by the defect.", "N_O–H_i(+6) has a charge correction of 3.2 eV, so its energy is less sure.", "N_O–H_i(+6) fits a point charge poorly, so its correction may be off by 0.3 eV, by a rough estimate.", "N_O–H_i(+5) has more of the host's atoms off their sites than at 0, so its further carriers may be held by the rearranged host as much as by the defect.", "N_O–H_i(+5) fits a point charge poorly, so its correction may be off by 0.2 eV, by a rough estimate.", "N_O(+6) has more of the host's atoms off their sites than at -1, so its further carriers may be held by the rearranged host as much as by the defect.", "N_O(+6) has a charge correction of 3.3 eV, so its energy is less sure.", "N_O(+6) fits a point charge poorly, so its correction may be off by 0.2 eV, by a rough estimate.", "N_O(+5) fits a point charge poorly, so its correction may be off by 0.2 eV, by a rough estimate.", "In HSE06 the host traps a hole by itself, 0.10 eV from the band's edge, so a further one that a defect holds no more than 0.05 eV deeper isn't counted."]}, "run_times": ["search of many r²SCAN relaxations, four at a time, in the small cell, 16 runs (96 to 97 atoms): 2,323 to 8,371 s each on 16 vCPUs (AMD EPYC).", "r²SCAN relaxation, in the main cell, 96 runs: 79 to 481 s each on 8 vCPUs (AMD EPYC, Intel Xeon).", "HSE06 band edges, in the primitive cell (12 atoms): 17 s on 32 vCPUs (AMD EPYC).", "r²SCAN band edges, in the primitive cell, 2 runs (12 atoms): 8 to 42 s each on 32 vCPUs (AMD EPYC).", "HSE06 relaxation, in the main cell, 57 runs: 7 to 26 s each on one H100.", "r²SCAN relaxation, in the large cell: 94 s on 32 vCPUs (AMD EPYC).", "r²SCAN relaxation, in the large cell, 6 runs: 6 to 14 s each on one H100.", "PBE0 relaxation, in the main cell, 7 runs: 7 to 16 s each on one H100.", "PBE0 band edges, in the primitive cell (12 atoms): 15 s on 32 vCPUs (AMD EPYC)."]}